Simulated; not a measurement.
{"formula": "LaPuBr6", "space_group": "R-3", "property": "relaxed structure and formation energy", "method": {"name": "r²SCAN+rVV10", "program": "dft", "known_error": "On compounds of Pa to Cm in our tests, with or without rVV10, it missed over 50 measured formation enthalpies by 0.07 to 0.08 eV per atom and 147 volumes by 2.2% on average."}, "notes": ["A learned potential took the relaxation's first steps, and DFT finished it. No distortion of lower symmetry was looked for, except any that an order of spins or orbitals brings, so the crystal may be unstable against one.", "The values with spin–orbit coupling rest on a further run, with no atom moved and the spins started along c. All the others leave it out. With Pa to Cm we haven't tested the coupling's effect on the formation energy against measurement, and it can differ much between functionals and between programs.", "The hull is built from a list of measured and predicted phases of these elements, in the same method. Most of those were relaxed by a learned potential and then loosely by DFT, which in a few left the potential's cell as it was.", "In our tests the cohesive energies of Th to Cm missed by up to 1 eV per atom.", "The density takes Pu's mass number as 244.", "Our list of phases has no other structure of this formula, so none was compared.", "A partly filled 5f shell has several states in r²SCAN, and a calculation can end in one that is up to 0.1 eV per atom above the lowest, with another gap and another ranking of the magnetic orders.", "The moments on plutonium are the spins alone, without the orbital moment, which opposes the spin and is usually as large or larger. The real moments on plutonium, and their order, may be quite different, or they may vanish. With five 5f electrons plutonium's real moment is about 1 μB at most, and with six it is zero, so a larger spin here doesn't mean a larger real moment.", "Plutonium has no stable isotope, so this crystal is radioactive.", "With spin–orbit coupling a gap in r²SCAN+rVV10 is usually too narrow, so it needn't be nearer the real one than the gap without.", "r²SCAN+rVV10 can choose the wrong magnetic order, or give one to a crystal that really has none."], "caution": "Some of these results are doubtful; see the notes after them.", "structure": {"cell": {"a": 7.018, "c": 19.892}, "sites": [["La", "3a", 0, 0, 0], ["Pu", "3b", 0, 0, 0.5], ["Br", "18f", -0.0169, 0.3273, 0.5825]], "relaxed_in": "r²SCAN+rVV10", "before_relaxation": {"source": "a calculated one from the Alexandria database", "space_group": "R-3", "cell": {"a": 7.219, "c": 20.382}, "sites": [["La", "3a", 0, 0, 0], ["Pu", "3b", 0, 0, 0.5], ["Br", "18f", 0.0033, 0.3255, 0.5832]]}}, "values": {"formation_energy_eV_per_atom": -2.026, "energy_above_hull_meV_per_atom": 92, "cohesive_energy_eV_per_atom": 4.13, "band_gap_eV": 1.04, "gap_is_direct": true, "least_direct_gap_eV": 1.04, "density_g_per_cm3": 5.06, "volume_Å3_per_atom": 35.35, "magnetic_order": "ferromagnetic", "kind_of_order_is_decided_in_this_method": false, "net_moment_μB_per_formula_unit": 5.0, "formation_energy_with_spin_orbit_eV_per_atom": -2.011, "band_gap_with_spin_orbit_eV": 0.91, "dimensions_of_bonding": 3, "is_polar": false, "nearest_neighbours_Å": {"Pu–Br": 2.87, "La–Br": 2.94}, "neighbours": {"La": "6 Br at 2.94 Å [LaBr₆ octahedron]", "Pu": "6 Br at 2.87 Å [PuBr₆ octahedron]", "Br": "1 Pu at 2.87 Å and 1 La at 2.94 Å"}, "lowest_mixture_of_other_formulas": [{"formula": "LaBr3", "space_group": "P6_3/m", "share_of_atoms": 0.5, "formation_energy_eV_per_atom": -2.301, "structure_is_from": "the Materials Project"}, {"formula": "PuBr3", "space_group": "C2/m", "share_of_atoms": 0.5, "formation_energy_eV_per_atom": -1.936, "structure_is_from": "the Materials Project"}], "energy_above_that_mixture_meV_per_atom": 92}, "notes_on_the_results": {"notes": ["Through its 6 Br, La shares corners with 6 Pu. Through its 6 Br, Pu shares corners with 6 La.", "The formation energy is relative to double hcp La, distorted δ-Pu (not its usual form, antiferromagnetic in r²SCAN+rVV10, unlike the real metal) and solid Br₂.", "The magnetic order is undecided, since the lowest states are too close to rank with confidence.", "A distortion to a lower symmetry strains the crystal by up to 0.4%, which is averaged out in the structure that is given.", "The band gap is direct, at the zone-boundary point k = (0.5, 0, 0.5). Both edges of the gap belong to the majority spin. r²SCAN puts the filled 5f levels of plutonium too high and the empty ones too low, so the real gap may be much wider than r²SCAN's, as it was by 1.5 to 2 eV in our tests of three dioxides. Here k is in the reciprocal axes of the conventional cell."]}, "run_times": {"relaxation_and_ground_state": ["The learned potential PET-OMat, first guess at the structure, which DFT may not use (8 atoms): 7 s on 4 vCPUs (Intel Xeon).", "r²SCAN+rVV10 single point, 3 runs (8 atoms, spin-polarised): from 42 s (4×4×4 k-mesh, light settings) to 77 s (50 k-points) on 4 vCPUs (Intel Xeon), summing to 3.1 min.", "r²SCAN+rVV10 single point, 14 runs (spin-polarised): from 19 s (8 atoms, 128 k-points, light settings) to 24 min (16 atoms, 96 k-points) on 16 vCPUs, summing to 39 min.", "r²SCAN+rVV10 relaxation, 7 runs (spin-polarised): from 64 s (8 atoms, 162 k-points, 2 steps) to 24 min (8 atoms, 48 k-points, 14 steps) on 16 vCPUs (Intel Xeon), summing to 54 min.", "r²SCAN+rVV10 relaxation, with its SCF unconverged (16 atoms, 24 k-points, spin-polarised): 3.9 min on 16 vCPUs (Intel Xeon).", "r²SCAN+rVV10 single point with band energies, 4 runs (8 atoms, spin-polarised): from 1.7 min (3×3×3 k-mesh, bands at 19 k-points) to 4.0 min (168 k-points, bands at 24 k-points) on 16 vCPUs (Intel Xeon), summing to 13 min.", "r²SCAN+rVV10+SOC single point with band energies, 2 runs (8 atoms, 3×3×3 k-mesh): 3.3 min (with a search for the band edges over many further k-points) and 4.4 min (bands at 19 k-points) on 16 vCPUs (Intel Xeon).", "Together these used 32 vCPU-hours."]}}